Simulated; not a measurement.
{"formula": "Y2Ru", "space_group": "I4/mmm", "property": "one free layer's structure and bands, and the energy to peel it off the crystal", "method": {"name": "r²SCAN+rVV10", "program": "dft", "known_error": "In our tests its exfoliation energies lay within the wide scatter of measurements for three crystals and 35% under the one measurement for a fourth, and of gapless layers only graphene has been compared, whose work function it put 0.3 eV too low."}, "notes": ["The layer's values leave out spin–orbit coupling.", "The layer was relaxed with about 14 Å of vacuum between its images, keeping its symmetry, and wasn't tested for distortions or unstable vibrations. Its cell is converged to about 0.3% by its stress, with any steps made between relaxations in fixed cells.", "The space group and the ground state are the bulk crystal's, as are the sizes of the errors in the later notes, though their warnings about the method hold for the layer too."], "caution": "Some of these results are doubtful; see the notes after them.", "structure": {"free_layer": {"layer_group_in_its_standard_setting": "p4/mmm", "cell": {"a": 3.373, "b": 3.373, "gamma": 90.0}, "columns": ["element", "x", "y", "height_Å"], "atoms": [["Y", 0.0, 0.0, -1.642], ["Y", 0.0, 0.0, 1.642], ["Ru", 0.5, 0.5, 0.0]], "relaxed_in": "r²SCAN+rVV10"}, "bulk_crystal": {"cell": {"a": 3.394, "c": 12.976}, "sites": [["Y", "4e", 0, 0, 0.3737], ["Ru", "2a", 0, 0, 0]], "relaxed_in": "r²SCAN+rVV10", "starting_structure": "a calculated one from the Alexandria database"}}, "values": {"exfoliation_energy_meV_per_Å2": 106.5, "exfoliation_energy_meV_per_atom": 409, "layer_band_gap_eV": 0.0, "layer_states_at_fermi_level_per_eV_per_atom": 0.71, "layer_work_function_eV": 3.6, "layer_magnetic_order": "none", "layer_thickness_between_outermost_nuclei_Å": 3.28, "layer_strain_when_freed_percent": -0.6, "layer_spacing_in_the_crystal_Å": 6.49, "shortest_contact_between_layers_Å": 4.01}, "ground_state": {"method": "r²SCAN+rVV10", "program": "dft", "energy_above_hull_meV_per_atom": 1, "magnetic_order": "none"}, "notes_on_the_results": {"notes": ["Those differ slightly, which adds to the error of any difference between the runs, and can by itself fail a check.", "The shortest contact between the crystal's layers is Y–Y, which may be partly a chemical bond, unlike those in the van der Waals crystals of our tests."]}, "run_times": {"this_property": ["r²SCAN+rVV10 single point (3 atoms, 2,560 k-points): 25 s on 4 vCPUs (AMD EPYC).", "r²SCAN+rVV10 single point (3 atoms, 2,560 k-points): 14 s on 16 vCPUs (AMD EPYC).", "r²SCAN+rVV10 single point, 4 runs (3 atoms, cell with vacuum): from 11 s (289 k-points) to 57 s (256 k-points, spin-polarised) on 4 vCPUs (AMD EPYC), summing to 2.2 min.", "r²SCAN+rVV10 relaxation in a fixed cell, 3 runs (3 atoms, 256 k-points, cell with vacuum, 3 steps): 28 to 35 s each on 4 vCPUs (AMD EPYC), summing to 93 s.", "r²SCAN+rVV10 single point with band energies (3 atoms, 289 k-points, bands at 126 k-points, cell with vacuum): 19 s on 4 vCPUs (AMD EPYC).", "Together these used 22 vCPU-minutes."]}}